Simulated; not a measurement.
{"title": "Diffusion of Ta through NbB₂, by Nb vacancies", "series": ["Guests in NbB₂, on the Nb site", "Ta in conducting borides, oxides and phosphides, on a metal's site"], "method": "Plane-wave PAW DFT in our DFT code, in a neutral periodic cell of the ideal crystal, of fixed size, at 0 K, with no zero-point energy or spin–orbit coupling. The learned potential PET-OMat-S 1.0 proposed starting structures, and gives none of the values. r²SCAN relaxed them with quicker settings: a 2×2×2 k-mesh, a smearing of 0.2 eV, coarser grids, larger cores for a host's late metals, and plane waves that fade out around 390 eV. r²SCAN's energies are single points at those structures, on a 6×6×5 mesh (interpolated from a coarser one) with that cutoff at 390 eV and a search for lower electronic and magnetic states, and are extrapolated from a smearing of 0.1 eV to none. PBEsol, RPBE and optB86b-vdW gave single points on the coarse mesh, with spin only where r²SCAN has moments and with those structures stretched to each one's own lattice, and take r²SCAN's correction for the mesh. Tantalum has 13 valence electrons.", "search": "The potential found 14 forms and tried 79 paths between them. r²SCAN then made 15 relaxations, screened the saddles that could matter by single points, and made 4 climbing-image elastic bands, from bent starts. No saddle's vibrations were calculated. The search allows one vacancy, within 5.6 Å of the guest, and at most one host atom on a wrong site, so it leaves out clusters of vacancies. This is diffusion through the perfect lattice, while in a real film grain boundaries are often much faster.", "definitions": "The migration barrier is the highest saddle of the lowest path found on which the guest can travel without end, over the defect's lowest form. The pair has to travel as a whole, so the vacancy must also get round the guest, or leave it and come back. A binding energy is positive where the two attract. The activation energies are the highest saddle over the lone guest on its site, with and without the cost of making the vacancy, and hold at low temperature while few guests are paired. But where a vacancy costs less than the binding energy, most guests on these sites are paired in equilibrium, so the one with equilibrium vacancies counts from the pair, and equals the migration barrier. Clusters aren't allowed for. A guest that prefers another sort of site has to pay that difference too. A removed host atom joins its own pure element (body-centred cubic Nb; α-rhombohedral B), so energies for different sites aren't for one equilibrium. A relaxation volume is by how much the defect would swell the crystal at a fixed shape (which the bulk modulus also assumes), and directions are on the conventional cell's three axes.", "known_errors": "Against measurements, the main method's activation energies with equilibrium vacancies, taken at a pure element's chemical potential or midway between the two and not at these records' narrower limits, were 51% off on average (2.25 eV, and at worst 101% too high, for Mo in MoSi₂) for 10 cases in TiC, ZrC, NbC, NiAl, MoSi₂, TiSi₂, CoSi₂ and TiN, and 9 were too high. That misses our mark for the values. The other functionals erred alike. The cell's size and the search's limits explain a part. The rest, which wasn't tested, is probably that real samples are off stoichiometry, and diffuse by clusters of defects or along boundaries. So diffusion in a real film may be many decades faster. The barrier wasn't checked apart from the other terms. In tests, a final mesh 1.6 times as dense moved 9 barriers by 0.01 eV on average (0.4% of their size, and 0.03 eV at most), and 21 vacancies' formation energies by 0.03 eV on average (1.4% of their size, and 0.13 eV at most). Cells of twice the size moved 14 barriers by 0.09 eV on average (3.0% of their size, and 0.39 eV at most), and 12 vacancies' formation energies by 0.07 eV on average (2.3% of their size, and 0.29 eV at most). VASP in our DFT code's place moved 7 barriers by 0.01 eV on average (0.3% of their size, and 0.02 eV at most), and 4 vacancies' formation energies by 0.01 eV on average (0.3% of their size, and 0.02 eV at most). The search can miss a lower path or form. Of 53 routes that a test searched again, twice as hard and with other potentials, 4 ended with a saddle or a resting form over 0.1 eV lower, and 2 with one that much higher, by up to 23% of the barrier. Binding energies are less sure in proportion. The denser mesh moved 7 of them by 0.03 eV on average (9% of their size, and 0.06 eV at most), and the larger cells moved 10 by 0.04 eV (10%, and 0.14 eV at most).", "host": {"name": "NbB₂", "structure": "AlB₂ type", "space_group": "P6/mmm (191)", "r²SCAN lattice constants, Å": [3.102, 3.102, 3.324], "r²SCAN bulk modulus, GPa": 297, "supercell": "192 sites, at least 12.41 Å from their images", "formation energy, eV per atom": {"r²SCAN": -0.75, "PBEsol": -0.79, "RPBE": -0.71, "optB86b-vdW": -0.74}, "r²SCAN mean Bader charges, e": {"Nb": 1.42, "B": -0.71}}, "values": {"migration barrier, eV": {"r²SCAN": 6.23, "PBEsol": 6.54, "RPBE": 6.1, "optB86b-vdW": 6.21}, "vacancy's formation energy, eV": {"against pure Nb": {"r²SCAN": 1.35, "PBEsol": 1.87, "RPBE": 1.36, "optB86b-vdW": 1.57}}, "binding energy of the lowest pair, eV": {"r²SCAN": 0.06, "PBEsol": 0.06, "RPBE": 0.06, "optB86b-vdW": 0.06}, "activation energy at a fixed concentration of vacancies, eV": {"r²SCAN": 6.17, "PBEsol": 6.49, "RPBE": 6.04, "optB86b-vdW": 6.15}, "r²SCAN binding energy of a pair 5.37 Å apart, partly with the quicker settings, eV": 0.01, "the path's highest hop that moves the guest": {"in which": "the guest moves 3.07 Å", "its top over the lowest pair, eV": {"r²SCAN": 6.23, "PBEsol": 6.54, "RPBE": 6.1, "optB86b-vdW": 6.21}}, "directions": "That barrier is for travel within the (0 0 1) plane or any equivalent. A vacancy that goes further than 5.6 Å from the guest wasn't tried, and might open more directions at that barrier.", "migration barrier in all three dimensions (an upper bound), eV": {"r²SCAN": 8.46, "PBEsol": 8.79, "RPBE": 8.12, "optB86b-vdW": 8.44}, "agreement": "r²SCAN, PBEsol, RPBE and optB86b-vdW put the migration barrier from 6.10 to 6.54 eV, a spread of 7% of r²SCAN's value."}, "rates": {"about": "Each is log₁₀ of a rate in s⁻¹, as ν exp(−E/kT) with that functional's energy. ν is 4.2 THz, the frequency in a sine-shaped well of the limiting hop's r²SCAN height, length and mass. That leaves out the entropy and the number of equivalent hops, which can add two or more decades, and an error of 0.1 eV is 0.75 decades at 400 °C.", "one pair's passages over the highest saddle": {"100 °C": {"r²SCAN": -71.5, "PBEsol": -75.8, "RPBE": -69.8, "optB86b-vdW": -71.2}, "400 °C": {"r²SCAN": -34.0, "PBEsol": -36.4, "RPBE": -33.1, "optB86b-vdW": -33.9}, "800 °C": {"r²SCAN": -16.6, "PBEsol": -18.1, "RPBE": -16.0, "optB86b-vdW": -16.5}}}, "the lowest form, in r²SCAN": {"form": "The guest is on a site of Nb, 0.02 Å from its centre. Empty site: Nb (3.1 Å from the guest).", "guest's nearest atoms' distances, Å": {"B": [2.41, 2.41, 2.41, 2.41, 2.43, 2.43, 2.43, 2.43, 2.45, 2.45, 2.45, 2.45], "Nb": [3.08, 3.09, 3.11, 3.11, 3.12]}, "guest's Bader charge, e": 1.59, "guest's Bader volume, Å³": 11.6, "guest's moment, μB": 0.0, "relaxation volume, Å³": -5.0, "atoms around the guest (x y z from it, Å)": "B 0.02 -1.79 -1.61; B 1.54 -0.91 1.61; B 1.54 -0.91 -1.61; B 0.02 -1.79 1.61; B -1.54 -0.89 -1.65; B -1.54 -0.89 1.66; B 1.54 0.89 1.65; B 1.54 0.89 -1.65; B -1.56 0.91 -1.66; B 0.00 1.80 1.66; B -1.55 0.91 1.66; B 0.00 1.80 -1.66; Nb -1.54 -2.67 0.00; Nb 3.09 0.00 0.00; Nb -3.11 0.01 0.00; Nb 1.54 2.70 0.00; Nb -1.56 2.70 0.00; Nb -0.01 0.02 -3.33; Nb -0.01 0.02 3.33"}, "the highest saddle, in r²SCAN": {"on a hop in which": "the guest moves 3.07 Å", "guest's nearest atoms' distances, Å": {"B": [2.14, 2.14, 2.15, 2.15], "Nb": [2.74, 2.78]}, "guest's Bader charge, e": 1.28, "guest's Bader volume, Å³": 14.3, "guest's moment, μB": 0.59, "relaxation volume, Å³": 2.7, "atoms around the guest (x y z from it, Å)": "B 0.80 0.46 1.93; B 0.80 0.46 -1.93; B -0.85 -0.49 1.91; B -0.85 -0.49 -1.91; Nb 2.38 1.37 0.00; Nb -2.40 -1.39 0.00; B 0.71 2.18 -1.63; B 0.71 2.19 1.63; B 2.25 -0.48 -1.63; B 2.25 -0.48 1.63; B -2.30 0.45 -1.63; B -0.76 -2.22 -1.63; B -2.30 0.45 1.63; B -0.76 -2.22 1.63"}, "path": {"about": "Energies here are r²SCAN's with the quicker settings, over form A, which is the lowest with the final ones. These hops can be repeated without end, and each round advances the guest by 1.55 Å along [1 0 0] on average.", "forms": {"A": {"energy, eV": 0.0, "form": "The guest is on a site of Nb, 0.02 Å from its centre. Empty site: Nb (3.1 Å from the guest)."}}, "hops": [{"from": "A", "to": "A", "in which": "the guest moves 3.07 Å", "top, eV": 6.21}, {"from": "A", "to": "A", "in which": "an atom of Nb moves 3.08 Å", "top, eV": 5.99}]}, "notes_on_the_results": {"doubts": ["In r²SCAN this ideal crystal would gain by forming vacancies at any chemical potentials, so a real one probably differs from it, and nothing is given for an equilibrium."]}, "run_times": ["r²SCAN relaxation of the perfect supercell, in our DFT code (192 atoms): 84 s on 16 vCPUs (AMD EPYC).", "r²SCAN single points at the full cutoff, on the fine mesh with a search for lower electronic states, and on the coarse mesh, in our DFT code, 2 runs (191 to 192 atoms): 730 to 821 s each on 16 vCPUs (AMD EPYC).", "single points in PBEsol, RPBE, optB86b-vdW, in our DFT code, 2 runs (191 to 192 atoms): 158 to 238 s each on 8 vCPUs (AMD EPYC).", "relaxations of a reference crystal or molecule in each functional, in our DFT code, 8 runs (1 to 36 atoms): 5 to 49 s each on 8 vCPUs (AMD EPYC).", "a search for forms and paths with the learned potential PET-OMat-S 1.0, which only proposes structures (191 atoms): 1,869 s on 8 vCPUs (Intel Xeon).", "a stretch of the search for the lowest path, which is many r²SCAN relaxations and elastic bands, in our DFT code (191 atoms): 323 s on one H100.", "r²SCAN single points at the full cutoff, on the fine mesh with a search for lower electronic states, and on the coarse mesh, in our DFT code, 6 runs (191 to 192 atoms): 25 to 38 s each on one H100.", "single points in PBEsol, RPBE, optB86b-vdW, in our DFT code, 2 runs (191 to 192 atoms): 15 to 78 s each on one H100.", "a search for single sites' forms with the learned potential PET-OMat-S 1.0, which only proposes structures, 2 runs (191 to 192 atoms): 161 to 722 s each on 4 vCPUs (AMD EPYC).", "r²SCAN relaxations of one site, in our DFT code, 2 runs (191 to 192 atoms): 99 to 239 s each on 8 vCPUs (AMD EPYC)."]}